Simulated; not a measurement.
{"material": "amorphous SiO₂/largely crystalline HfO₂ with an oxide layer of 50% C and 50% Ca", "family": "dipole layers between amorphous silica and largely crystalline hafnia", "design": {"dopant": "C", "codopant": "Ca", "share": 50}, "added_cations_1e14_per_cm2": {"C": 3.63, "Ca": 3.63}, "method": "Learned potentials made this structure. NEP89 quenched the two films, and PET-MAD relaxed them, and then, with every mass set to 25 u, melted the middle of the stack at 5000 K, held it at 3200 K for 4.5 ps, cooled it to 1400 K in 9 ps and then to 100 K, and relaxed it. r²SCAN at 500 eV (PAW, Γ point, dipole correction) then relaxed it for up to 12 steps, towards 0.12 eV/Å. Atoms tagged 0 stayed where the potentials put them, and those tagged 2 moved as one body. The undoped stacks' and crystalline oxides' values were calculated beforehand in the DFT code, with the same PAW files. A threshold shift is the vacuum step of a blank, which is the same stack with a layer of HfO₂, less this stack's. In trials with C alone, no chain of bonds joined the silica to the hafnia in 12 of 16 cells. The shift of such a cell is that of two separate faces with the oxide between them, and not of a bonded gate stack. About half of the carbon was free CO₂.", "check_against_measurements": "This method missed its check: for six elements, differences between mean shifts were 0.32 V off, where 0.25 was allowed and predicting no change gives 0.44. That supports a large change's direction, and not its size. The other quantities are unchecked. No measured shift was compared for C. No measured shift was compared for Ca.", "limits": "There is no silicon channel, gate metal or fixed charge, and the layer was put at the interface by hand. The potentials have no explicit long-range electrostatics. PET-MAD's energies favour large dipoles more than r²SCAN's do, so it probably exaggerates differences between layers. The slab's free faces can set its gap. The melt's height is fixed by an assumed volume for each oxide, which the added thickness mostly repeats.", "note": "This is one small glass. Its step scatters from glass to glass by 0.6 to 1.2 V, depending on the layer, so only the mean of many is a prediction. A state's shares are as the DFT code divides it among the atoms, and another division would give other shares.", "zero_of_the_shifts": "The blank only adds HfO₂ to HfO₂, which should shift nothing, yet its vacuum step lies 0.26 ± 0.05 V from that of the stack with no layer, for an unknown cause. So the zero of these shifts is unsure by about that much, and those from the blank were mostly more negative than the measured ones.", "threshold_shift_of_all_cells_V": {"mean": -0.777, "standard_error": 0.092, "cells": 124, "mean_from_the_stack_with_no_layer": -0.517}, "r2SCAN": {"vacuum_step_hafnia_less_silica_eV": -1.332, "slab_gap_eV": 4.321, "highest_filled_state_shares": {"O": 0.95, "Si": 0.0, "Hf": 0.03, "C": 0.01, "Ca": 0.01}, "lowest_empty_state_shares": {"O": 0.48, "Si": 0.0, "Hf": 0.5, "C": 0.0, "Ca": 0.01}, "threshold_shift_V": 0.037, "largest_force_left_eV_per_angstrom": 0.266, "dopants": {"C": {"effective_coordination_number": 2.43, "oxygen_bond_angstrom": 1.221, "share_of_its_oxygens_on_Si": 0.2, "share_of_its_oxygens_on_Hf": 0.2}, "Ca": {"effective_coordination_number": 4.85, "oxygen_bond_angstrom": 2.36, "share_of_its_oxygens_on_Si": 0.25, "share_of_its_oxygens_on_Hf": 0.7}}, "Si_O_Si_bridges": 45, "oxygens_on_one_Si": 6, "O_O_bonds": 0}, "structure_from_the_learned_potentials": {"cell_angstrom": [10.5, 10.5, 29.0], "elements": "O O Si O O O O Si O O O Si O O O Si O Si Si O O O O O O O Si O Si Si O O O Si O O Si O Si O Si O O O O Si O O Si O Si O O O O Si O O Si O O Si Si O O Si Si O Si Si O O O O Hf O O O O O O O O O Hf Hf O Hf Hf O O Hf O Hf O O O Hf O Hf Hf O O O O O O Hf Hf O O O Hf Hf O O Hf O Hf O O Hf O O O Hf O O O O Hf Hf O Hf O O O Hf O O O O Hf Hf C O O Ca O Ca O O O Ca C Ca O C O C O O O O", "tags": "10001001100001100100101100100110101011111001100111110011100001001111001122121112221222121112211211212121222122111212121122221221111222112111212111111111111111111111", "positions_angstrom": [[6.508, 9.01, 9.692], [10.329, 9.98, 5.255], [3.38, 1.358, 5.958], [6.757, 5.049, 8.152], [0.414, 9.183, 9.898], [6.169, 8.656, 5.455], [4.841, 9.188, 7.637], [3.724, 9.353, 11.573], [6.499, 3.988, 10.552], [3.032, 5.545, 5.03], [8.821, 7.913, 5.331], [7.364, 7.682, 5.998], [7.902, 3.769, 6.183], [8.836, 7.61, 10.011], [3.586, 1.923, 10.289], [0.332, 0.782, 6.074], [10.494, 8.426, 7.363], [4.371, 2.027, 8.886], [10.331, 9.633, 8.453], [9.469, 2.91, 8.179], [9.295, 4.32, 10.647], [4.723, 3.605, 8.779], [5.095, 6.096, 9.923], [5.584, 0.918, 8.97], [10.488, 4.592, 6.475], [1.016, 7.548, 5.064], [10.214, 3.497, 9.553], [3.54, 8.05, 5.692], [9.413, 3.357, 6.619], [4.538, 6.464, 11.422], [10.346, 3.394, 12.82], [0.295, 0.471, 7.677], [0.449, 2.336, 10.478], [10.304, 8.426, 5.733], [4.676, 8.004, 11.908], [1.853, 0.997, 5.638], [10.245, 7.98, 10.787], [7.97, 7.729, 14.147], [3.806, 1.875, 11.893], [7.616, 3.935, 12.788], [0.764, 2.202, 12.087], [9.912, 2.078, 5.751], [6.963, 6.157, 5.695], [5.085, 2.779, 12.418], [0.832, 4.538, 8.942], [3.625, 4.202, 5.796], [1.872, 6.428, 7.196], [2.251, 9.001, 11.951], [7.876, 8.511, 9.003], [3.964, 9.588, 9.989], [5.746, 4.716, 9.341], [0.484, 0.943, 13.041], [3.558, 1.579, 7.565], [3.666, 2.724, 5.107], [8.212, 1.48, 10.987], [5.247, 9.814, 9.056], [4.114, 0.31, 12.312], [4.324, 0.111, 5.491], [2.386, 6.914, 5.712], [5.187, 4.408, 6.164], [7.48, 7.823, 7.598], [9.448, 7.318, 13.619], [4.714, 9.126, 6.036], [2.556, 3.998, 7.02], [9.907, 8.339, 12.359], [9.138, 4.376, 12.288], [6.125, 4.016, 12.12], [2.379, 2.5, 12.423], [6.7, 4.818, 6.541], [1.29, 4.928, 7.431], [9.388, 5.847, 12.928], [8.735, 9.845, 8.691], [6.361, 5.73, 23.906], [1.111, 8.484, 22.145], [1.118, 10.059, 19.403], [1.103, 5.757, 21.954], [5.699, 7.57, 16.5], [3.991, 9.576, 15.114], [6.617, 1.497, 19.195], [4.615, 8.486, 22.133], [4.614, 0.511, 21.948], [6.362, 0.48, 23.901], [4.639, 4.763, 18.302], [2.859, 5.732, 23.9], [9.864, 9.604, 22.443], [8.11, 1.767, 23.538], [2.569, 4.721, 20.238], [8.11, 7.016, 23.535], [0.729, 6.114, 19.857], [0.95, 9.762, 17.353], [9.945, 4.364, 20.286], [4.611, 1.769, 23.532], [4.61, 3.235, 22.143], [4.886, 0.28, 19.699], [6.703, 6.711, 19.378], [9.861, 8.169, 23.97], [0.462, 5.725, 17.794], [7.564, 7.208, 15.991], [6.359, 8.172, 23.957], [4.054, 8.227, 17.301], [4.611, 7.021, 23.527], [4.49, 10.009, 17.919], [6.359, 2.922, 23.967], [2.935, 9.994, 20.268], [1.107, 3.232, 22.142], [9.858, 5.727, 23.906], [8.117, 8.481, 22.145], [2.207, 5.156, 16.436], [9.856, 4.351, 22.435], [9.858, 2.92, 23.963], [7.14, 10.43, 12.333], [0.865, 1.577, 19.329], [4.883, 5.954, 19.799], [2.858, 4.352, 22.435], [9.804, 9.9, 20.235], [2.864, 8.171, 23.956], [2.306, 2.93, 19.298], [9.864, 0.479, 23.914], [0.416, 7.909, 17.04], [9.406, 6.846, 19.927], [2.858, 2.921, 23.962], [2.864, 9.604, 22.432], [8.117, 0.505, 21.957], [4.612, 5.756, 21.95], [6.283, 9.57, 20.371], [1.109, 1.768, 23.534], [2.866, 0.48, 23.899], [3.37, 2.045, 15.444], [5.208, 2.745, 16.511], [4.131, 2.204, 19.248], [5.928, 3.188, 18.391], [6.361, 4.353, 22.437], [8.108, 3.228, 22.143], [1.108, 7.018, 23.534], [3.869, 7.414, 19.032], [2.392, 7.241, 16.482], [8.108, 5.756, 21.953], [8.1, 5.314, 19.849], [1.114, 7.912, 19.058], [7.959, 4.007, 18.269], [1.106, 0.509, 21.953], [1.62, 6.529, 12.952], [6.368, 9.604, 22.432], [9.548, 4.303, 16.757], [7.675, 0.703, 11.66], [6.312, 4.305, 20.329], [8.164, 5.386, 15.876], [8.06, 8.582, 19.479], [0.686, 4.639, 15.414], [1.113, 9.407, 13.634], [5.317, 5.424, 12.425], [3.799, 4.225, 15.581], [9.688, 2.516, 16.284], [8.846, 1.609, 19.992], [1.795, 6.503, 11.757], [0.96, 2.364, 15.007], [6.027, 0.18, 15.009], [4.111, 2.966, 15.839], [1.972, 3.532, 17.533], [5.006, 10.165, 15.049], [10.438, 7.722, 14.886], [2.924, 6.122, 11.176], [0.84, 6.743, 10.832], [8.868, 8.018, 17.26]]}, "structure_after_r2SCAN": {"cell_angstrom": [10.5, 10.5, 29.0], "elements": "O O Si O O O O Si O O O Si O O O Si O Si Si O O O O O O O Si O Si Si O O O Si O O Si O Si O Si O O O O Si O O Si O Si O O O O Si O O Si O O Si Si O O Si Si O Si Si O O O O Hf O O O O O O O O O Hf Hf O Hf Hf O O Hf O Hf O O O Hf O Hf Hf O O O O O O Hf Hf O O O Hf Hf O O Hf O Hf O O Hf O O O Hf O O O O Hf Hf O Hf O O O Hf O O O O Hf Hf C O O Ca O Ca O O O Ca C Ca O C O C O O O O", "tags": "10001001100001100100101100100110101011111001100111110011100001001111001122121112221222121112211211212121222122111212121122221221111222112111212111111111111111111111", "positions_angstrom": [[6.502, 9.006, 9.707], [10.329, 9.98, 5.255], [3.38, 1.358, 5.958], [6.757, 5.049, 8.152], [0.413, 9.149, 9.877], [6.169, 8.656, 5.455], [4.841, 9.188, 7.637], [3.64, 9.331, 11.555], [6.456, 4.014, 10.562], [3.032, 5.545, 5.03], [8.821, 7.913, 5.331], [7.364, 7.682, 5.998], [7.902, 3.769, 6.183], [8.827, 7.54, 9.897], [3.538, 1.909, 10.246], [0.332, 0.782, 6.074], [10.494, 8.426, 7.363], [4.37, 2.026, 8.879], [10.331, 9.633, 8.453], [9.469, 2.91, 8.179], [9.216, 4.281, 10.568], [4.723, 3.605, 8.779], [5.002, 6.076, 9.935], [5.565, 0.902, 8.993], [10.488, 4.592, 6.475], [1.016, 7.548, 5.064], [10.206, 3.485, 9.533], [3.54, 8.05, 5.692], [9.413, 3.357, 6.619], [4.462, 6.436, 11.444], [10.254, 3.402, 12.747], [0.295, 0.471, 7.677], [0.396, 2.31, 10.455], [10.304, 8.426, 5.733], [4.573, 7.977, 11.928], [1.853, 0.997, 5.638], [10.19, 7.949, 10.711], [7.421, 7.67, 13.659], [3.731, 1.839, 11.847], [7.548, 3.841, 12.767], [0.677, 2.171, 12.073], [9.912, 2.078, 5.751], [6.963, 6.157, 5.695], [4.987, 2.766, 12.386], [0.833, 4.533, 8.943], [3.625, 4.202, 5.796], [1.872, 6.428, 7.196], [2.158, 9.031, 11.942], [7.862, 8.519, 8.988], [3.93, 9.537, 9.974], [5.722, 4.732, 9.337], [0.238, 0.93, 12.991], [3.558, 1.579, 7.565], [3.666, 2.724, 5.107], [8.132, 1.337, 11.127], [5.228, 9.798, 9.07], [4.082, 0.284, 12.259], [4.324, 0.111, 5.491], [2.386, 6.914, 5.712], [5.187, 4.408, 6.164], [7.48, 7.823, 7.598], [8.97, 7.358, 13.341], [4.714, 9.126, 6.036], [2.556, 3.998, 7.02], [9.671, 8.376, 12.203], [9.025, 4.348, 12.195], [6.049, 3.984, 12.121], [2.288, 2.394, 12.363], [6.7, 4.818, 6.541], [1.29, 4.928, 7.431], [9.151, 5.884, 12.687], [8.734, 9.848, 8.698], [5.208, 5.704, 23.527], [-0.042, 8.458, 21.766], [0.005, 10.077, 19.086], [-0.05, 5.73, 21.575], [4.82, 7.642, 16.042], [2.983, 9.627, 14.848], [5.505, 1.492, 18.8], [3.462, 8.46, 21.755], [3.46, 0.485, 21.57], [5.208, 0.454, 23.522], [3.457, 4.74, 17.89], [1.706, 5.705, 23.521], [8.711, 9.578, 22.064], [6.956, 1.741, 23.159], [1.453, 4.708, 19.845], [6.957, 6.99, 23.157], [-0.408, 6.099, 19.5], [-0.07, 9.801, 17.047], [8.79, 4.362, 19.915], [3.458, 1.743, 23.153], [3.457, 3.208, 21.764], [3.76, 0.264, 19.324], [5.532, 6.69, 19.036], [8.708, 8.143, 23.591], [-0.531, 5.695, 17.463], [6.664, 7.24, 15.441], [5.206, 8.145, 23.578], [3.146, 8.159, 16.929], [3.458, 6.995, 23.148], [3.439, 9.966, 17.542], [5.206, 2.895, 23.588], [1.832, 9.976, 19.899], [-0.046, 3.206, 21.764], [8.705, 5.701, 23.527], [6.964, 8.455, 21.766], [1.163, 5.144, 16.052], [8.703, 4.325, 22.057], [8.704, 2.893, 23.584], [7.234, 10.505, 12.809], [-0.198, 1.59, 18.97], [3.709, 5.896, 19.431], [1.704, 4.326, 22.057], [8.65, 9.893, 19.838], [1.711, 8.144, 23.578], [1.228, 2.933, 18.863], [8.711, 0.452, 23.536], [-0.54, 7.931, 16.755], [8.258, 6.83, 19.47], [1.705, 2.894, 23.584], [1.711, 9.577, 22.053], [6.963, 0.479, 21.579], [3.459, 5.73, 21.571], [5.161, 9.565, 19.986], [-0.044, 1.741, 23.156], [1.712, 0.453, 23.52], [2.419, 1.908, 15.242], [4.249, 2.845, 16.091], [3.032, 2.185, 18.839], [4.836, 3.193, 18.018], [5.208, 4.326, 22.058], [6.954, 3.202, 21.764], [-0.045, 6.992, 23.155], [2.839, 7.428, 18.678], [1.454, 7.217, 16.209], [6.955, 5.729, 21.575], [6.942, 5.321, 19.476], [0.03, 7.915, 18.788], [6.817, 4.037, 17.889], [-0.047, 0.483, 21.575], [1.479, 6.599, 13.012], [5.214, 9.578, 22.053], [8.477, 4.326, 16.434], [7.686, 0.669, 11.969], [5.153, 4.274, 19.94], [7.12, 5.391, 15.478], [6.907, 8.568, 19.03], [-0.413, 4.648, 15.111], [0.854, 9.343, 13.564], [5.261, 5.405, 12.442], [2.666, 4.118, 15.146], [8.593, 2.518, 16.074], [7.677, 1.576, 19.621], [1.708, 6.511, 11.824], [-0.003, 2.219, 15.022], [4.969, 0.318, 15.026], [3.099, 2.922, 15.487], [0.889, 3.442, 17.068], [3.962, 10.285, 14.94], [9.816, 7.773, 14.669], [2.842, 6.067, 11.305], [0.797, 6.735, 10.859], [7.9, 7.972, 16.796]]}, "run_times": ["melt and quench of 2 cells with the learned potential PET-MAD, 64 runs (164 atoms): 2,156 to 4,932 s each on 4 vCPUs (AMD EPYC, Intel Xeon).", "r²SCAN relaxation, 125 runs (164 atoms): 141 to 1,114 s each on 16 vCPUs (AMD EPYC, Intel Xeon).", "HSE06 single point, 4 runs (164 atoms): 451 to 696 s each on 16 vCPUs (AMD EPYC)."]}